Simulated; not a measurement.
{"formula": "GdNb2O6", "space_group": "P-1", "property": "relaxed structure and formation energy", "method": {"name": "r²SCAN", "program": "dft", "known_error": "On oxides and halides in our tests, it missed measured formation enthalpies by 0.07 eV per atom and volumes by 1% on average. Its competing phases and elements may have used any of our builds. Put on one zero, their energies agreed within 0.13 meV per atom in nine of ten, but about one magnetic run in fifty ended in another state."}, "notes": ["A learned potential took the relaxation's first steps, and DFT finished it. No distortion of lower symmetry was looked for, except any that an order of spins or orbitals brings, so the crystal may be unstable against one.", "The hull is built from a list of measured and predicted phases of these elements, in the same method. Most of those were relaxed by a learned potential and then loosely by DFT, which in a few left the potential's cell as it was.", "In our tests the cohesive energies of 22 transition metals missed by 0.4 eV per atom on average, and a compound carries its elements' errors in proportion.", "A label such as Nb1 counts that element's sites, in the structure's order.", "The formation energy is relative to ferromagnetic hcp Gd, bcc Nb and O₂ molecules.", "Our list of phases has no other structure of this formula, so none was compared.", "r²SCAN can choose the wrong magnetic order, or give one to a crystal that really has none."], "caution": "Some of these results are doubtful; see the notes after them.", "structure": {"cell": {"a": 5.432, "b": 6.836, "c": 7.71, "alpha": 73.98, "beta": 69.74, "gamma": 69.92}, "sites": [["Gd", "2i", 0.0159, 0.0195, 0.2308], ["Nb", "2i", 0.2538, 0.3673, 0.3477], ["Nb", "2i", 0.2772, 0.3827, 0.8366], ["O", "2i", 0.1387, 0.3869, 0.1217], ["O", "2i", 0.1654, 0.4341, 0.598], ["O", "2i", 0.1891, 0.1127, 0.9099], ["O", "2i", 0.1973, 0.1017, 0.4413], ["O", "2i", 0.3415, 0.6903, 0.2312], ["O", "2i", 0.3658, 0.6944, 0.7435]], "relaxed_in": "r²SCAN", "before_relaxation": {"source": "a calculated one from the Alexandria database", "space_group": "C2/m", "cell": {"a": 10.299, "b": 3.901, "c": 7.255, "beta": 117.44}, "sites": [["Gd", "2a", 0, 0, 0], ["Nb", "4i", 0.1791, 0, 0.6231], ["O", "4i", 0.0228, 0, 0.6938], ["O", "4i", 0.2854, 0, 0.4147], ["O", "4i", 0.3504, 0, 0.8901]]}}, "values": {"formation_energy_eV_per_atom": -3.118, "energy_above_hull_meV_per_atom": 87, "cohesive_energy_eV_per_atom": 6.89, "band_gap_eV": 0.37, "gap_is_direct": false, "least_direct_gap_eV": 0.4, "density_g_per_cm3": 5.88, "volume_Å3_per_atom": 13.79, "magnetic_order": "ferromagnetic", "kind_of_order_is_decided_in_this_method": false, "net_moment_μB_per_formula_unit": 8.0, "dimensions_of_bonding": 3, "is_polar": false, "nearest_neighbours_Å": {"Nb–O": 1.85, "Gd–O": 2.3}, "neighbours": {"Gd": "7 O at 2.30 to 2.66 Å [1 more O at 3.36 Å]", "Nb1": "6 O at 1.85 to 2.29 Å [NbO₆ octahedron, uneven bonds, angles 75 to 105°]", "Nb2": "6 O at 1.87 to 2.24 Å", "O1": "3 Nb (1 at 2.00, 1 at 2.07 and 1 at 2.24 Å) and 1 Gd at 2.66 Å", "O2": "3 Nb (1 at 1.96, 1 at 2.04 and 1 at 2.18 Å)", "O3 and O4": "1 Nb at 1.85 to 1.95 Å and 2 Gd at 2.30 to 2.43 Å", "O5 and O6": "2 Nb (1 at 1.87 and 1 at 2.22 to 2.29 Å) and 1 Gd at 2.30 to 2.34 Å"}, "shortest_distances_of_other_pairs_Å": {"Nb–Nb": 3.25, "Gd–Nb": 3.5, "Gd–Gd": 3.71}, "lowest_mixture_of_other_formulas": [{"formula": "GdNbO4", "space_group": "C2/c", "share_of_atoms": 0.667, "formation_energy_eV_per_atom": -3.412, "structure_is_from": "the Materials Project"}, {"formula": "NbO2", "space_group": "I4_1/a", "share_of_atoms": 0.333, "formation_energy_eV_per_atom": -2.793, "structure_is_from": "the Materials Project"}], "energy_above_that_mixture_meV_per_atom": 87}, "notes_on_the_results": {"notes": ["The crystal's relaxation began in space group C2/m with 9 atoms in the primitive cell, and didn't keep that symmetry.", "The magnetic order is undecided, since an order that lay near or below parallel spins in rougher runs has no final run on this structure.", "The band gap is indirect, from the zone-boundary point k = (0.5, 0.5, 0.5) to a point near k = (0.31, 0.12, 0.56). Both edges of the gap belong to the majority spin. The least direct gap within one spin lies at a point near k = (0.41, 0.22, 0.56). Here k is in the reciprocal axes of the conventional cell.", "Without a U, the gap in r²SCAN of a compound with moments on an open d shell can be several times too narrow."]}, "run_times": {"relaxation_and_ground_state": ["The learned potential PET-OMat, first guess at the structure, which DFT may not use (9 atoms): 9 s on 4 vCPUs (Intel Xeon).", "r²SCAN single point, 8 runs (spin-polarised): from 12 s (9 atoms, 72 k-points) to 98 s (18 atoms, 168 k-points) on 4 vCPUs, summing to 3.9 min.", "r²SCAN single point, 20 runs (spin-polarised): from 7 s (18 atoms, 120 k-points, light settings) to 4.5 min (36 atoms, 200 k-points) on 16 vCPUs, summing to 13 min.", "r²SCAN relaxation, 5 runs (spin-polarised): from 22 s (9 atoms, 288 k-points, 7 steps) to 2.0 min (36 atoms, 48 k-points, 7 steps) on 16 vCPUs, summing to 5.4 min.", "r²SCAN single point with band energies (18 atoms, 168 k-points, bands at 296 k-points, spin-polarised): 88 s on 16 vCPUs (Intel Xeon).", "r²SCAN single point with band energies, 2 runs (18 atoms, 168 k-points, spin-polarised): 80 s (bands at 63 k-points) and 3.6 min (bands at 15 k-points) on 4 vCPUs (Intel Xeon).", "Together these used 5.9 vCPU-hours."]}}